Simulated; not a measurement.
{"formula": "KGdO2", "space_group": "R-3m", "property": "magnetic ground state among collinear orders", "method": {"name": "r²SCAN", "program": "dft", "known_error": "On compounds whose moments are Gd's in our tests, it told rightly whether a magnet has a net moment or is an antiferromagnet in 74 of 88, and gave a net moment to 14 of the 68 antiferromagnets. Its competing phases and elements may have used any of our builds. Put on one zero, their energies agreed within 0.13 meV per atom in nine of ten, but about one magnetic run in fifty ended in another state."}, "notes": ["The moments are spins alone, and a site's is that within a sphere whose radius is about 0.4 of its atom's shortest bond.", "The gap in r²SCAN is typically 20 to 30% too narrow, by our tests.", "The nearest spins form triangles, whose three spins can't all be opposed. So a non-collinear order, which this search leaves out, may be lower."], "caution": "Some of these results are doubtful; see the notes after them.", "structure": {"cell": {"a": 3.517, "c": 18.623}, "sites": [["K", "3a", 0, 0, 0], ["Gd", "3b", 0, 0, 0.5], ["O", "6c", 0, 0, 0.2296]], "relaxed_in": "r²SCAN", "starting_structure": "a calculated one from the Materials Project"}, "values": {"magnetic_order": "antiferromagnetic", "kind_of_order_is_decided_in_this_method": true, "net_moment_μB_per_formula_unit": 0.0, "site_moments_μB": {"Gd": [6.86, -6.86]}, "list_of_orders": [{"order": "the ground state's order (spins opposed in 2/3 of the Gd–Gd pairs at 3.52 Å, 2/3 at 6.09 Å and 1/3 at 6.53 Å)", "energy_meV_per_magnetic_atom": -4.4}, {"order": "spins opposed in 2/3 of the Gd–Gd pairs at 3.52 Å, 2/3 at 6.09 Å and 2/3 at 6.53 Å", "energy_meV_per_magnetic_atom": -4.4}, {"order": "spins opposed in 2/3 of the Gd–Gd pairs at 3.52 Å, 1/3 at 6.09 Å and 1/3 at 6.53 Å", "energy_meV_per_magnetic_atom": -4.3}, {"order": "spins opposed in 2/3 of the Gd–Gd pairs at 3.52 Å, 1/3 at 6.09 Å and 2/3 at 6.53 Å", "energy_meV_per_magnetic_atom": -4.3}, {"order": "parallel spins", "energy_meV_per_magnetic_atom": 0}]}, "ground_state": {"method": "r²SCAN", "program": "dft", "energy_above_hull_meV_per_atom": 0}, "notes_on_the_results": {"notes": ["By their coarse meshes of k-points, the list's energies can be several meV off.", "Spins are opposed in 2/3 of the Gd–Gd pairs at 3.52 Å. The spins form alternating (101) layers, 3.0 Å apart.", "This is the lowest state found from seven collinear starts. The list's distances and energies, per Gd, are from rougher runs with fewer k-points, on the structure relaxed from parallel spins. With the full k-points, and relaxed only where that promised a gain, this state lies 4.4 meV per Gd below parallel spins. Relaxing this order promised next to no gain, so its structure is the one to which the parallel start relaxed. The list leaves out further states, from −2.2 up."]}}